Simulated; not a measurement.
{"formula": "HfCr2Ga4", "space_group": "I4/mmm", "property": "relaxed structure and formation energy", "method": {"name": "r²SCAN", "program": "dft", "known_error": "On magnetic metals in our tests, it missed measured formation enthalpies by 0.08 eV per atom and volumes by 2% on average. Its competing phases and elements may have used any of our builds. Put on one zero, their energies agreed within 0.13 meV per atom in nine of ten, but about one magnetic run in fifty ended in another state."}, "notes": ["A learned potential took the relaxation's first steps, and DFT finished it. No distortion of lower symmetry was looked for, except any that an order of spins or orbitals brings, so the crystal may be unstable against one.", "The values with spin–orbit coupling rest on a further run, with no atom moved and the spins started along c. All the others leave it out.", "The hull is built from a list of measured and predicted phases of these elements, in the same method. Most of those were relaxed by a learned potential and then loosely by DFT, which in a few left the potential's cell as it was.", "In our tests the cohesive energies of 22 transition metals missed by 0.4 eV per atom on average, and a compound carries its elements' errors in proportion.", "The states at the Fermi level are averaged over about 0.1 eV.", "Our list of phases has no other structure of this formula, so none was compared.", "r²SCAN puts the magnetic metals Cr, Fe and Co too low in energy beside many of their compounds, so one that has been made can seem unstable, most of all where that element is among its competing phases. In our tests, the formation energies of CoSb, Co₂P, Zr₂Co, HfCo₂, FeGe, FeSi and Cr₃Si lay about 0.1 to 0.2 eV per atom above measured ones, but those of Pt's alloys with Cr or Fe (CrPt₃, FePt, FePt₃ and Fe₃Pt) lay about as far below.", "r²SCAN can give a metal moments that are too large, or that the real one lacks, and can choose the wrong order."], "structure": {"cell": {"a": 6.484, "c": 5.185}, "sites": [["Hf", "2a", 0, 0, 0], ["Cr", "4d", 0, 0.5, 0.25], ["Ga", "8h", 0.3045, 0.3045, 0]], "relaxed_in": "r²SCAN", "before_relaxation": {"source": "a calculated one from the Alexandria database", "space_group": "I4/mmm", "cell": {"a": 6.397, "c": 5.062}, "sites": [["Hf", "2a", 0, 0, 0], ["Cr", "4d", 0, 0.5, 0.25], ["Ga", "8h", 0.3027, 0.3027, 0]]}}, "values": {"formation_energy_eV_per_atom": -0.226, "energy_above_hull_meV_per_atom": 61, "cohesive_energy_eV_per_atom": 3.75, "band_gap_eV": 0.0, "states_at_fermi_level_per_eV_per_atom": 0.24, "unenhanced_sommerfeld_coefficient_mJ_per_K2_per_mol_of_atoms": 0.56, "density_g_per_cm3": 8.55, "volume_Å3_per_atom": 15.57, "magnetic_order": "antiferromagnetic", "kind_of_order_is_decided_in_this_method": true, "net_moment_μB_per_formula_unit": 0.0, "formation_energy_with_spin_orbit_eV_per_atom": -0.225, "band_gap_with_spin_orbit_eV": 0.0, "states_at_fermi_level_with_spin_orbit_per_eV_per_atom": 0.24, "dimensions_of_bonding": 3, "is_polar": false, "nearest_neighbours_Å": {"Ga–Ga": 2.54, "Cr–Cr": 2.59, "Hf–Ga": 2.79}, "neighbours": {"Hf": "12 Ga (4 at 2.79 and 8 at 3.15 Å)", "Cr": "2 Cr at 2.59 Å and 8 Ga at 2.68 Å", "Ga": "4 Ga (2 at 2.54 and 2 at 2.78 Å), 4 Cr at 2.68 Å and 3 Hf (1 at 2.79 and 2 at 3.15 Å)"}, "shortest_distances_of_other_pairs_Å": {"Hf–Cr": 3.49}, "lowest_mixture_of_other_formulas": [{"formula": "CrGa", "space_group": "P4/mmm", "share_of_atoms": 0.571, "formation_energy_eV_per_atom": -0.126, "structure_is_by_analogy": true}, {"formula": "HfGa2", "space_group": "I4_1/amd", "share_of_atoms": 0.429, "formation_energy_eV_per_atom": -0.501, "structure_is_from": "the Materials Project"}], "energy_above_that_mixture_meV_per_atom": 61}, "notes_on_the_results": {"notes": ["The formation energy is relative to hcp Hf, antiferromagnetic bcc Cr and α-Ga.", "The relaxed crystal is itself among the listed phases, one built by analogy with a form of HfV₂Ga₄.", "It has no gap, as the valence and conduction bands overlap, by at least 0.44 eV.", "With spin–orbit coupling it has no gap, as the valence and conduction bands overlap by at least 0.36 eV. Without it there is none, as they overlap by at least 0.44 eV. The two overlaps come from different k-points, so a change in them needn't all be the coupling's."]}, "run_times": {"relaxation_and_ground_state": ["The learned potential PET-OMat, first guess at the structure, which DFT may not use (7 atoms): 12 s on 4 vCPUs (Intel Xeon).", "r²SCAN single point, 28 runs: from 7 s (7 atoms, 7×7×7 k-mesh, light settings) to 38 s (14 atoms, 160 k-points, spin-polarised, light settings) on 4 vCPUs, summing to 8.3 min.", "r²SCAN single point, 11 runs (spin-polarised): from 12 s (14 atoms, 180 k-points, light settings) to 32 s (28 atoms, 80 k-points, light settings) on 16 vCPUs, summing to 3.5 min.", "r²SCAN relaxation, 8 runs (spin-polarised): from 10 s (7 atoms, 360 k-points, 5 steps) to 65 s (28 atoms, 96 k-points, 7 steps) on 16 vCPUs, summing to 3.4 min.", "r²SCAN single point with band energies, 3 runs (14 atoms, 384 k-points, spin-polarised): from 20 s (bands at 13 k-points) to 61 s (bands at 118 k-points) on 16 vCPUs (AMD EPYC), summing to 2.1 min.", "r²SCAN single point with density of states (14 atoms, 108 k-points, 864-point k-mesh for the density of states, spin-polarised): 24 s on 16 vCPUs (AMD EPYC).", "r²SCAN+SOC single point with density of states (14 atoms, 108 k-points, 864-point k-mesh for the density of states): 51 s on 16 vCPUs (AMD EPYC).", "r²SCAN+SOC single point with band energies (14 atoms, 108 k-points, bands at 12 k-points): 20 s on 16 vCPUs (AMD EPYC).", "Together these used 3.4 vCPU-hours."]}}